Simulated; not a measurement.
{"formula": "IrSb3", "space_group": "Im-3", "property": "a calculation that gave no result", "of": "the gap in a hybrid whose share of exact exchange follows the crystal's screening", "method": {"name": "a dielectric-dependent hybrid, starting from the crystal as relaxed in r²SCAN", "program": "dft", "in_general": "DD-r²SCANH is r²SCAN with a share 1/ε∞ of exact exchange at every range. Elements beyond Ni bring spin–orbit coupling, except beside some lanthanides. Zero-point motion, narrowing wide gaps by up to 1 eV, is omitted. Allowing for both, over 39 solids (Riemelmoser et al., 2026, Nat. Commun. 17, 8323) its mean error was 0.1 eV for gaps under 4.5 eV and 0.4 above. HSE06 rivals it only below 2 eV. The DFT code gives the permittivity and the levels, and our own scripts find the band edges among them."}, "notes": ["Its times may leave out other runs that it had begun."], "structure": {"cell": {"a": 9.326}, "sites": [["Ir", "8c", 0.25, 0.25, 0.25], ["Sb", "24g", 0, 0.1534, 0.3398]], "relaxed_in": "r²SCAN", "starting_structure": "a measured one from the Crystallography Open Database"}, "notes_on_the_results": {"notes": ["The permittivity in r²SCAN didn't converge, so there is no share of exact exchange to take from it. Its last run gave 19.8 on average, which can't be trusted."]}, "run_times": {"this_calculation": ["r²SCAN DFPT permittivity and Born charges with their ground state (16 atoms, 5×5×5 k-mesh, 10×10×10 k-mesh for the field's response in a reduced basis): 9.6 min on 16 vCPUs (Intel Xeon)."]}}